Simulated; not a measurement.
{"material": "amorphous Si₆₇H₂₅C₈ at 2.216 g/cm³", "family": "covalent amorphous films", "design": {"base": "Si", "second": "H", "second_percent": 25, "third": "C", "third_percent": 8, "fourth": null, "fourth_percent": 0, "packing": 99}, "nominal_atomic_percent": {"C": 8.0, "H": 25.0, "Si": 67.0}, "method": "One cell of this glass, which learned potentials quenched from the melt and DFT then relaxed. One cell's values scatter about the glass's. Springs hindered gas molecules from forming while it was hot, and where there is Si they also hinder any O from bonding to C or H. The density is an input. So fast a quench leaves far more dangling bonds than a real film has, and the composition may really crystallise or unmix. VASP then calculated the cells in r²SCAN+rVV10 at one k-point, without spin. A learned potential proposes how the ions follow a strain or a field, and directions in which it slides are pinned. That can leave one cell's modulus a fifth too high. The moduli are Voigt's averages, an upper bound. Neighbours are counted within 0.4 Å of the sum of their covalent radii but not across four-membered rings, and their means are over the atoms other than hydrogen. The mean bond length averages each kind of bond's median, and leaves out bonds to hydrogen. The formation energy is from the elements' crystals and molecules, with no correction. The electrons' responses are plain r²SCAN's. The spectrum is of independent electrons on a finer mesh, with the empty bands raised by HSE06's shift. The index is at 633 nm, from ε∞ in a finite field, with that spectrum's dispersion.", "check_against_measurements": {"summary": "Against measurements on deposited films, at their measured densities, this method's mean error, and its root-mean-square error in a change, were: Young's modulus 15% high and 31% (9 cases, and 4 with no value); index 31% high and 76% (10 cases, and 7 with no value); dielectric constant κ 4% low and 23% (13 cases, and 1 with no value). Over amorphous materials of all sorts, they were 1% high and 2% for 50 bond lengths, and 1% high and 13% for 53 coordination numbers. The index did no better than predicting no change. No formation energy or thermal conductivity was compared.", "properties": {"Young's modulus": {"bar": "missed, with an error in a change of 31%, against a bar of 22% and 143% for predicting no change", "least_change_taken_as_resolved": "37%"}, "dielectric constant κ": {"bar": "missed, with an error in a change of 23%, against a bar of 15% and 40% for predicting no change", "least_change_taken_as_resolved": "27%"}, "mean bond length": {"bar": "missed, with an error in a change of 2.7% among films, against a bar of 2% and 22% for predicting no change", "least_change_taken_as_resolved": "4%"}, "mean coordination number": {"bar": "missed, with an error in a change of 13% (15% among films), against a bar of 10% and 69% for predicting no change", "least_change_taken_as_resolved": "17%"}}, "failed": {"refractive index": "an error in a change of 76%, against a bar of 3.5% and 18% for predicting no change"}}, "caution": "Some of these results are doubtful; see the notes after them.", "atoms_in_the_cell": {"C": 10, "H": 30, "Si": 80}, "density_g_per_cm3": 2.216, "youngs_modulus_gpa": 103.01, "mean_coordination": 3.978, "mean_bond_length_angstrom": 2.278, "formation_energy_ev_per_atom": 0.203, "pressure_gpa": 2.308, "bulk_modulus_gpa": 72.72, "shear_modulus_gpa": 40.75, "failures": [], "structure_from_the_learned_potential": {"cubic_cell_side_angstrom": 12.156, "positions_angstrom": {"C": [[9.982, 2.034, 5.769], [3.387, 2.689, 2.28], [4.798, 9.118, 5.712], [3.384, 0.831, 4.819], [4.292, 2.501, 1.267], [1.607, 7.322, 5.558], [5.476, 10.242, 2.71], [7.246, 1.273, 6.958], [4.9, 8.63, 12.094], [10.619, 1.062, 4.756]], "H": [[6.002, 10.568, 1.817], [5.438, 11.857, 5.719], [1.803, 10.854, 8.796], [2.433, 7.803, 5.046], [4.926, 8.939, 0.98], [4.546, 7.077, 3.649], [3.118, 5.273, 5.629], [2.195, 3.457, 6.796], [2.215, 10.134, 1.977], [1.548, 2.121, 0.442], [0.852, 8.061, 5.801], [2.258, 7.086, 2.803], [10.441, 0.023, 5.036], [1.791, 9.88, 4.625], [0.875, 12.008, 4.463], [10.987, 8.431, 5.224], [3.703, 5.346, 2.236], [3.975, 0.076, 4.299], [4.68, 9.504, 4.706], [7.302, 7.414, 2.54], [2.312, 9.372, 6.838], [2.806, 0.238, 2.327], [4.436, 8.087, 5.694], [5.723, 9.207, 2.935], [1.18, 6.569, 4.905], [1.962, 6.865, 6.478], [2.392, 0.749, 4.366], [6.866, 2.299, 6.894], [5.785, 10.866, 3.543], [4.402, 10.343, 2.561]], "Si": [[10.733, 8.573, 11.854], [8.669, 0.308, 2.121], [9.241, 8.092, 8.2], [4.17, 3.113, 11.646], [0.363, 7.067, 9.061], [3.841, 2.549, 4.138], [11.873, 1.946, 5.845], [3.282, 5.184, 8.995], [1.356, 5.079, 0.413], [3.358, 7.521, 11.916], [11.425, 8.933, 8.324], [11.865, 8.31, 1.686], [7.817, 2.243, 0.463], [3.084, 1.408, 10.371], [8.548, 8.41, 2.158], [2.48, 3.985, 5.297], [3.105, 0.238, 6.623], [11.002, 5.303, 5.617], [6.668, 6.195, 1.531], [8.428, 9.031, 12.084], [8.071, 4.967, 6.792], [10.943, 6.555, 10.746], [1.502, 10.262, 10.143], [5.811, 1.441, 1.342], [4.82, 10.21, 11.021], [10.277, 6.926, 2.576], [6.956, 1.257, 3.359], [5.062, 6.661, 8.313], [9.512, 11.138, 7.262], [11.324, 10.165, 2.897], [8.744, 10.089, 9.272], [0.842, 0.56, 7.394], [11.881, 11.937, 1.531], [6.605, 9.079, 6.289], [9.43, 2.338, 9.237], [7.401, 1.766, 10.296], [6.47, 7.612, 11.825], [5.588, 4.137, 4.512], [6.404, 0.45, 8.446], [6.291, 12.101, 11.633], [4.892, 5.784, 3.002], [9.106, 1.247, 7.2], [4.437, 9.008, 8.896], [10.729, 0.001, 11.614], [2.029, 11.516, 1.437], [1.035, 1.926, 9.347], [10.123, 7.272, 4.87], [6.567, 6.039, 10.093], [11.691, 5.206, 7.834], [8.078, 4.318, 1.504], [11.243, 2.2, 10.674], [8.883, 6.369, 9.714], [4.814, 3.526, 8.366], [10.324, 4.824, 1.577], [6.052, 3.679, 10.359], [11.728, 3.276, 2.602], [2.35, 8.115, 9.895], [8.485, 11.412, 12.118], [9.277, 3.71, 5.266], [6.59, 10.19, 8.421], [7.645, 3.457, 3.626], [8.201, 7.28, 6.24], [9.518, 4.54, 8.549], [11.347, 10.241, 10.339], [0.316, 3.884, 4.668], [8.172, 10.549, 5.438], [2.914, 11.509, 11.46], [11.432, 4.503, 11.718], [10.685, 1.254, 2.898], [1.668, 3.097, 1.575], [1.431, 3.971, 8.248], [9.038, 10.363, 3.309], [0.499, 10.6, 4.728], [11.792, 10.728, 6.906], [6.793, 0.251, 5.463], [3.639, 10.03, 6.931], [4.257, 1.284, 8.356], [3.262, 5.228, 11.305], [5.781, 4.885, 6.761], [1.717, 7.191, 1.427]]}}, "structure_relaxed_by_dft": {"cubic_cell_side_angstrom": 12.156, "positions_angstrom": {"C": [[10.008, 2.013, 5.757], [3.314, 2.685, 2.316], [4.729, 9.17, 5.672], [3.374, 0.851, 4.857], [4.216, 2.491, 1.291], [1.626, 7.336, 5.626], [5.604, 10.256, 2.673], [7.228, 1.229, 6.845], [4.87, 8.68, 12.144], [10.653, 1.021, 4.756]], "H": [[6.21, 10.492, 1.798], [5.416, 11.84, 5.569], [1.826, 10.883, 8.877], [2.402, 7.797, 5.018], [4.91, 8.937, 1.049], [4.53, 7.082, 3.712], [3.11, 5.268, 5.714], [2.252, 3.344, 6.815], [2.222, 10.115, 2.022], [1.461, 2.086, 0.474], [0.873, 8.076, 5.888], [2.157, 6.931, 2.858], [10.489, 12.138, 5.057], [1.865, 9.873, 4.646], [0.92, 12.008, 4.442], [10.98, 8.434, 5.134], [3.793, 5.351, 2.22], [3.928, 0.076, 4.316], [4.652, 9.663, 4.703], [7.304, 7.536, 2.668], [2.252, 9.429, 6.917], [2.791, 0.233, 2.442], [4.308, 8.166, 5.556], [5.703, 9.2, 2.924], [1.161, 6.537, 5.05], [2.062, 6.936, 6.542], [2.359, 0.804, 4.433], [6.823, 2.251, 6.799], [5.952, 10.845, 3.518], [4.558, 10.496, 2.472]], "Si": [[10.73, 8.598, 11.843], [8.715, 0.127, 2.228], [9.241, 8.05, 8.135], [4.093, 3.123, 11.663], [0.392, 7.085, 9.086], [3.838, 2.538, 4.144], [11.893, 1.917, 5.843], [3.387, 5.17, 8.965], [1.316, 5.06, 0.376], [3.364, 7.511, 11.972], [11.434, 8.903, 8.278], [11.891, 8.315, 1.658], [7.407, 2.709, 0.145], [3.055, 1.398, 10.398], [8.59, 8.382, 2.073], [2.488, 3.976, 5.355], [3.11, 0.238, 6.65], [11.029, 5.305, 5.613], [6.726, 6.345, 1.588], [8.434, 9.131, 12.025], [8.114, 4.921, 6.73], [10.912, 6.575, 10.732], [1.483, 10.258, 10.206], [5.787, 1.514, 1.331], [4.735, 10.306, 11.109], [10.313, 6.898, 2.527], [7.011, 1.244, 3.282], [5.085, 6.724, 8.147], [9.51, 11.111, 7.239], [11.386, 10.137, 2.923], [8.717, 10.043, 9.228], [0.849, 0.542, 7.396], [11.884, 11.922, 1.544], [6.536, 8.965, 6.274], [9.372, 2.298, 9.21], [7.331, 1.554, 10.154], [6.463, 7.697, 11.809], [5.615, 4.093, 4.516], [6.402, 0.343, 8.312], [6.255, 12.144, 11.669], [4.939, 5.815, 3.044], [9.086, 1.22, 7.16], [4.467, 9.196, 8.971], [10.736, 12.151, 11.608], [2.014, 11.52, 1.54], [1.025, 1.91, 9.341], [10.131, 7.251, 4.817], [6.515, 6.106, 10.052], [11.698, 5.214, 7.851], [8.06, 4.443, 1.553], [11.209, 2.191, 10.634], [8.859, 6.362, 9.678], [4.909, 3.447, 8.45], [10.329, 4.804, 1.541], [6.07, 3.727, 10.514], [11.695, 3.27, 2.617], [2.397, 8.118, 9.94], [8.481, 11.504, 0.031], [9.338, 3.688, 5.219], [6.571, 10.097, 8.354], [7.682, 3.44, 3.608], [8.198, 7.24, 6.174], [9.502, 4.504, 8.544], [11.317, 10.228, 10.287], [0.33, 3.862, 4.68], [8.133, 10.463, 5.461], [2.842, 11.545, 11.564], [11.394, 4.495, 11.657], [10.685, 1.215, 2.9], [1.621, 3.098, 1.578], [1.476, 3.989, 8.257], [9.087, 10.255, 3.367], [0.574, 10.596, 4.733], [11.798, 10.706, 6.892], [6.787, 0.204, 5.356], [3.606, 10.047, 6.963], [4.273, 1.219, 8.406], [3.228, 5.243, 11.277], [5.834, 4.799, 6.79], [1.702, 7.129, 1.456]]}}, "notes_on_the_results": {"known_limit": "A later test found that the cells of amorphous Si₆₇H₂₅C₈ at 2.216 g/cm³ (a packing of 99) have partly unmixed. On average, Si is 94% of the atoms in a cell's richer half and 48% in the other, where a random mix would give about 74% and 60%. The means over the cells may therefore depend on their size, and needn't be a uniform film's. "}, "run_times": ["melt and quenches on learned NEPs in LAMMPS, and an anneal on PET-MAD-S 1.6, 6 runs (119 to 121 atoms): 6,244 to 7,835 s each on 4 vCPUs (AMD EPYC).", "r²SCAN+rVV10 relaxation in VASP, 6 runs (119 to 121 atoms): 317 to 716 s each on 16 vCPUs (AMD EPYC, Intel Xeon).", "r²SCAN response to a field in VASP, 3 runs (119 to 121 atoms): 1,183 to 2,536 s each on 16 vCPUs (AMD EPYC, Intel Xeon).", "r²SCAN+rVV10 force constants in VASP, 3 runs (119 to 121 atoms): 438 to 765 s each on 16 vCPUs (AMD EPYC, Intel Xeon).", "r²SCAN+rVV10 elastic constants in VASP, 6 runs (119 to 121 atoms): 788 to 2,378 s each on 16 vCPUs (AMD EPYC, Intel Xeon).", "HSE06 levels in VASP, 4 runs (119 to 121 atoms): 95 to 521 s each on 16 vCPUs (AMD EPYC, Intel Xeon).", "r²SCAN optical spectrum in VASP, 4 runs (119 to 121 atoms): 379 to 663 s each on 16 vCPUs (AMD EPYC).", "r²SCAN response to a field in VASP, with no result: 138 s on 16 vCPUs (AMD EPYC)."]}